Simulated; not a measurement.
{"subject": "Segregation of Sn to the coincidence interface of Cu(111) with O-terminated α-quartz SiO2(0001)", "series": ["Guests at the coincidence interface of Cu(111) with O-terminated α-quartz SiO2(0001), in which the guest changes", "Sn at the interfaces of Cu (fcc), in which the other material or the faces that meet changes"], "method": "Plane-wave PAW r²SCAN in our DFT code, at a cutoff of 540 eV, with no spin–orbit coupling, zero-point energy or entropy. The periodic cell has 138 sites and one guest for every 0.66 nm² of the interface, 8.8 Å from its images. Its size is fixed, and its second interface, whose atoms are held, is 14.3 Å away across the Cu. The learned potential PET-MAD proposed forms at the interface from 24 starts. r²SCAN relaxed 6 of those forms, mostly the likeliest to be lowest. The perfect crystal, in a cell of 108 sites, was searched likewise. The starts had the guest both on sites and in holes, and an atom that it replaces goes to the perfect crystal. A guest beside a vacancy wasn't tried, and a large one may lie lower there. Nor was it tried on the sites of the SiO2 or inside that, where it may lie lower. Relaxations ran to 0.015 eV/Å, looser than the program's default, on 6 k-points with a Gaussian smearing of 0.25 eV. Each energy is a single point on 36 k-points, at a smearing of 0.15 eV, with a search for lower electronic states, extrapolated to no smearing. In those the program solves a few k-points and interpolates to the rest, which isn't its default, and the search's trials take a coarser mesh. The other cells' meshes are about as dense. The other methods are such single points on r²SCAN's lowest structures, scaled to their own volume of Cu: PBEsol (510 eV, lengths × 0.9964) and RPBE (510 eV, lengths × 1.0269). Neighbours are an element's atoms up to 1.25 times as far as its nearest. A segregation energy is a form's energy less that of the guest's lowest form in the perfect crystal, so a negative one means that the interface binds it. Whether the guest would dissolve or precipitate isn't tested.", "known_errors": "In our tests on 6 cases at interfaces, twice the area moved the lowest segregation energy by 0.04 eV on average (8% of the mean size, and at most 0.11 eV), and the change in the work of separation by 0.07 eV on average (8% of the mean size, and at most 0.18 eV). Harder searches on other potentials found a form over 0.05 eV lower, in the bulk or at the interface, in none of 20 random cases, and on the faces in 4 of 20. None of those tests had a compound wire or SiO2. ", "lab_check": "Too few measurements could be compared to pass or fail our segregation energies at interfaces. Against the only one, a loosely measured enthalpy at Al's interface with Al₂O₃, r²SCAN bound the guest too weakly, by 57% of the measured size.", "clean_interface": {"method": "r²SCAN", "surface_cells_of_wire_and_partner": [4, 1], "angle_between_their_shortest_lattice_vectors_deg": 0.0, "wire_strain_percent": 0, "partner_principal_strains_percent": [2.8, 2.8], "wire_thickness_A": 14.3, "partner_thickness_A": 10.9, "wire_atoms_in_a_full_layer": 12, "wire_atoms_added_at_the_interface": 3, "wires_outer_layers": [{"atoms": 3, "spacing_from_the_partners_first_layer_A": 0.12}, {"atoms": 12, "spacing_from_the_partners_first_layer_A": 2.1}], "pairs_across_the_interface": {"Cu-O": {"shortest_A": 1.81, "within_2.38_A": {"pairs_per_nm2": 18.1, "mean_A": 1.93}}, "Cu-Si": {"shortest_A": 2.73, "within_2.92_A": {"pairs_per_nm2": 9.0, "mean_A": 2.76}}}, "work_of_separation_J_m2": 4.25, "parted_face": "The faces keep the interface's own arrangement or number of atoms, so they aren't both perfect.", "work_of_adhesion_against_a_perfect_face_J_m2": 3.77, "work_of_parting_one_layer_within_the_wire_J_m2": 3.17, "bonds_that_the_partners_bare_face_formed_A": {"O-O": [1.61, 1.61, 1.61]}, "found_by": "learned potentials' searches over translations and the number of the wire's atoms, with the lowest forms relaxed in r²SCAN. The orientation and termination were chosen, and the interface was kept sharp."}, "in_the_perfect_crystal": [{"form": "in place of Cu", "r²SCAN": {"site_without_the_guest": {"neighbours": "12 Cu at a mean 2.53 Å", "Voronoi_volume_A3": 11.4}, "guest_to_neighbours_A": {"Cu": [2.62, 2.62, 2.62, 2.62, 2.62, 2.62, 2.62, 2.62, 2.62, 2.62, 2.62, 2.62]}, "guest_Voronoi_volume_A3": 12.7, "largest_move_of_the_host_A": 0.09, "guest_Bader_charge_e": 0.35}}], "at_the_interface": [{"form": "in place of Cu, 1.1 Å from the plane", "such_places_per_nm2": 4.52, "r²SCAN": {"site_without_the_guest": {"neighbours": "1 O at a mean 2.05 Å and 10 Cu at a mean 2.59 Å", "Voronoi_volume_A3": 11.9}, "guest_to_neighbours_A": {"O": [2.19], "Cu": [2.57, 2.59, 2.6, 2.62, 2.62, 2.64, 2.84, 2.87, 2.92, 2.93]}, "guest_Voronoi_volume_A3": 14.0, "largest_move_of_the_host_A": 0.35, "guest_Bader_charge_e": 0.75, "segregation_energy_eV": -0.54}}, {"form": "in place of Cu, 1.1 Å from the plane", "such_places_per_nm2": 4.52, "r²SCAN": {"site_without_the_guest": {"neighbours": "1 O at a mean 2.03 Å and 10 Cu at a mean 2.58 Å", "Voronoi_volume_A3": 11.7}, "guest_to_neighbours_A": {"O": [2.17], "Cu": [2.57, 2.58, 2.59, 2.61, 2.62, 2.64, 2.81, 2.83, 2.91, 2.95]}, "guest_Voronoi_volume_A3": 13.8, "largest_move_of_the_host_A": 0.35, "guest_Bader_charge_e": 0.74, "segregation_energy_eV": -0.5}}, {"form": "in place of Cu, 1.4 Å from the plane", "such_places_per_nm2": 4.52, "r²SCAN": {"site_without_the_guest": {"neighbours": "10 Cu at a mean 2.50 Å and 4 O at a mean 3.39 Å", "Voronoi_volume_A3": 12.8}, "guest_to_neighbours_A": {"Cu": [2.53, 2.58, 2.59, 2.61, 2.64, 2.64, 2.64, 2.66, 2.68, 2.68], "O": [3.11, 3.18, 3.48, 3.52]}, "guest_Voronoi_volume_A3": 14.9, "largest_move_of_the_host_A": 0.3, "guest_Bader_charge_e": 0.36, "segregation_energy_eV": -0.21}}, {"form": "in place of Cu, 1.4 Å from the plane", "such_places_per_nm2": 4.52, "r²SCAN": {"site_without_the_guest": {"neighbours": "10 Cu at a mean 2.50 Å and 4 O at a mean 3.39 Å", "Voronoi_volume_A3": 12.9}, "guest_to_neighbours_A": {"Cu": [2.52, 2.58, 2.59, 2.63, 2.63, 2.64, 2.65, 2.65, 2.66, 2.69], "O": [3.07, 3.27, 3.5, 3.51]}, "guest_Voronoi_volume_A3": 14.9, "largest_move_of_the_host_A": 0.27, "guest_Bader_charge_e": 0.36, "segregation_energy_eV": -0.2}}], "lowest_form": {"segregation_energy_eV": {"r²SCAN": -0.54, "PBEsol": -0.58, "RPBE": -0.48}, "agreement": "The methods agree on the sign. In r²SCAN, PBEsol and RPBE the interface binds the guest. They span 0.10 eV, or 17% of the largest.", "second_code": "On the same structures and the relaxations' k-points, VASP's r²SCAN differs from our DFT code's by -0.005 eV, or 0.9% of the value."}, "cohesion": {"method": "The cell is parted between its two materials by 13 Å of vacuum, with a dipole correction, and relaxed. The change in the work of separation is the guest's energy on the faces less that in its lowest form at the interface (Rice and Wang's measure), so a positive one strengthens it and a negative one embrittles it. This is ideal brittle parting, with no plasticity, and it matters only as far as the guest gathers there. r²SCAN relaxed 5 of the potential's forms on the faces. The two materials stay joined at the cell's second interface.", "lab_check": "This sort missed its lab check, of the sign of a guest's effect on adhesion. With the guest in the lowest form that counted on either face, r²SCAN (in some cases r²SCAN+rVV10) had the right sign in 12 of 13 cases where it lowers a measured adhesion, and in 6 of 11 where it raises one (3 of 11 before we found values on oxides' faces unsound, and stopped counting them). With the guest kept on the wire's face those were 9 of 13 and 9 of 11. Most of the measurements are loose, and a bare face can be far more reactive than a real one.", "doubts": ["The bare oxygen-rich face is far more reactive than a real one, and the lowest way of pairing its oxygens wasn't searched for.", "Some of these results are doubtful; see the notes after them."], "with_the_guest_on_the_face_of_the_wire": {"form": "in place of Cu, 0.4 Å beyond the outermost plane of the face of Cu, which is only of adatoms", "r²SCAN": {"site_without_the_guest": {"neighbours": "5 Cu at a mean 2.42 Å"}, "guest_off_that_site_A": 0.39, "guest_to_neighbours_A": {"Cu": [2.63, 2.63, 2.63, 2.64, 2.8]}, "largest_move_of_the_host_A": 0.06, "guest_Bader_charge_e": 0.27, "change_in_work_function_eV": 0.16, "segregation_energy_eV": -1.72}, "change_in_work_of_separation_eV_per_guest": {"r²SCAN": -1.18, "PBEsol": -1.06, "RPBE": -0.88}, "at_this_coverage": {"r²SCAN": {"J_m2": -0.28, "percent_of_the_clean_work": -6.7}}, "agreement": "The methods agree on the sign. In r²SCAN, PBEsol and RPBE it lowers the work of this parting, which may not be the easiest. They span 0.30 eV, or 25% of the largest."}, "with_the_guest_on_the_face_of_the_other_material": "No value is given. That parting may be the easier one.", "notes_on_the_results": {"doubts": ["The clean Cu parts more easily within itself, so this isn't where the joint would break, and its own atoms may also gain by staying on the other face."]}}, "structure": {"about": "The lowest form at the interface, relaxed in r²SCAN, in Å, from the guest outwards. The interface is normal to z.", "cell": [[7.585, 4.379, 0.0], [-7.585, 4.379, 0.0], [0.928, 1.624, 25.148]], "atoms": "Sn 0.00 0.00 0.00; O 0.50 0.22 2.12; Cu -1.25 2.23 -0.30; Cu -2.54 -0.04 -0.50; Cu -1.25 -2.23 -0.48; Cu 1.33 2.21 -0.44; Cu 1.33 -2.24 -0.26; Cu 2.60 -0.03 -0.46; Cu -1.20 0.75 -2.47; Cu 0.11 -1.49 -2.45; Cu 2.09 1.09 1.73; Cu 1.36 0.73 -2.49; O -1.53 1.97 1.74; O 0.99 -2.33 1.78; Si 0.89 -1.17 2.89; Cu -3.13 1.12 1.62; Cu -0.56 -3.27 1.65; Cu -2.46 -1.48 -2.47; Cu 0.07 2.90 -2.44; Cu 2.59 -1.47 -2.45; O -0.25 -1.54 3.97; O 2.32 -0.88 3.56; Cu -3.75 -2.22 -0.25; Cu 3.82 -2.18 -0.48; O 3.64 2.02 1.75; O -2.76 -0.77 3.50; Cu -3.73 0.73 -2.47; Si -1.65 3.23 2.75; Cu -1.18 -3.68 -2.45; Cu 1.38 -3.66 -2.36; Cu 3.91 0.74 -2.36; Cu -1.15 -0.74 -4.48; Cu 0.11 1.45 -4.51; Cu 1.37 -0.74 -4.51; O -0.22 3.55 3.45; Cu -5.00 0.00 -0.19; O -4.65 0.16 1.88; Si -1.69 -1.22 4.63; Cu 5.12 0.00 -0.20; Si -4.17 -1.11 2.76; Cu -2.44 1.46 -4.50; O 2.30 2.85 3.87; Cu 0.12 -2.96 -4.49; Cu 2.66 1.46 -4.47; O -2.73 2.87 3.91; O 0.38 1.79 5.30; Si 0.87 3.14 4.58; Cu -4.93 -1.45 -2.36; O 5.51 0.13 1.86; Cu 5.15 -1.44 -2.39; Cu -3.69 -0.74 -4.50; O -1.54 -0.01 5.68; Cu -2.42 -2.94 -4.50; Si 3.44 -1.28 4.66; Cu 3.90 -0.73 -4.46; Cu 2.62 -2.93 -4.50; O -2.19 -2.59 5.32; Si -0.60 1.09 6.39; Cu 0.11 -0.02 -6.57; O 3.55 -0.07 5.71; Cu -2.41 -0.02 -6.54; Cu -1.14 -2.21 -6.54; Cu -1.15 2.17 -6.56; Cu 1.39 2.17 -6.54; Cu 2.65 -0.02 -6.54; Cu 1.38 -2.21 -6.56; O -4.60 1.73 5.36; O 0.97 -2.18 7.02; O 0.32 0.36 7.49; O -1.56 2.21 7.03; Cu -7.52 -0.04 -0.46; Cu -6.20 -0.75 -4.45; Cu -3.67 -2.21 -6.55; Cu 6.43 -0.75 -4.50; Si 4.45 1.07 6.42; Cu 0.12 -4.41 -6.54; Cu 3.90 -2.20 -6.55; O 3.47 2.18 7.05; Cu -4.95 -0.02 -6.56; Si 0.80 -1.04 8.16; Cu 5.17 -0.03 -6.56; Si -5.65 1.06 6.40; O -6.58 -0.02 5.62; Cu -1.14 0.70 -8.61; Cu 1.41 0.70 -8.59; Cu 0.13 -1.50 -8.63; O -4.79 0.32 7.54; Si -1.73 3.35 8.18; Cu -2.39 -1.49 -8.61; Cu 0.14 2.89 -8.61; Cu 2.66 -1.49 -8.61; O 2.23 -0.80 8.86; O 5.39 0.37 7.52; Si -4.27 -1.06 8.19; O -2.83 -0.80 8.86; O -0.31 -1.53 9.22; Cu -3.65 0.70 -8.59; Cu -1.12 -3.68 -8.59; Cu 1.38 -3.68 -8.61; Cu 3.92 0.70 -8.61; O -0.29 3.59 8.86; O 2.23 2.82 9.26; Cu -4.92 -1.50 -8.62; O -2.84 2.85 9.23; Cu 5.19 -1.50 -8.62; Si -1.74 -1.29 9.96; Si 0.79 3.09 9.96; Si 3.32 -1.29 9.96; Cu 0.15 1.40 -10.62; Cu -1.13 -0.77 -10.69; Cu 1.43 -0.75 -10.67; O 0.31 1.78 10.75; Cu -2.40 1.39 -10.70; Cu 0.13 -2.99 -10.70; Cu 2.66 1.39 -10.70; O -1.55 -0.12 11.09; Cu -2.38 -2.98 -10.62; Cu -3.63 -0.75 -10.67; Cu 2.68 -2.98 -10.62; Cu 3.93 -0.77 -10.69; O 3.50 -0.12 11.09; O -4.75 1.78 10.75; O 0.97 4.26 11.09; O 5.36 1.78 10.75; Cu -1.37 1.62 12.12; Cu -6.18 -0.77 -10.69; Cu 1.16 -2.76 12.12; Cu -0.16 -0.66 12.47; Cu 6.49 -0.75 -10.67; Cu 1.15 1.54 12.48; Cu 3.68 1.62 12.12; Cu 2.29 -0.62 12.56; Cu -2.77 -0.62 12.56; Cu -0.24 3.75 12.56; Cu -3.91 1.54 12.48; Cu 2.36 3.72 12.47; Cu 4.89 -0.66 12.47; Cu 6.21 1.54 12.48"}, "run_times": ["relaxations with the learned potential PET-MAD, which propose the guest's sites, 3 runs (108 to 138 atoms): 125 to 525 s each on 16 vCPUs (AMD EPYC).", "r²SCAN relaxation in our DFT code, 14 runs (108 to 139 atoms): 102 to 1,745 s each on 8 vCPUs (AMD EPYC, Intel Xeon).", "r²SCAN single point, with a search for lower electronic states, in our DFT code, 3 runs (108 to 138 atoms): 38 to 44 s each on one H200.", "PBEsol stresses of the perfect crystal, for its lattice, in our DFT code (1 atoms): 4 s on 16 vCPUs (AMD EPYC).", "PBEsol single point, with a search for lower electronic states, in our DFT code, 5 runs (108 to 138 atoms): 24 to 51 s each on one H100.", "PBEsol single point, with a search for lower electronic states, in our DFT code (108 atoms): 24 s on one H200.", "RPBE stresses of the perfect crystal, for its lattice, in our DFT code (1 atoms): 5 s on 16 vCPUs (AMD EPYC).", "RPBE single point, with a search for lower electronic states, in our DFT code, 4 runs (108 to 138 atoms): 30 to 48 s each on one H200.", "r²SCAN single point, with a search for lower electronic states, in our DFT code, 5 runs (138 atoms): 648 to 1,000 s each on 16 vCPUs (AMD EPYC, AMD EPYC 9R45, Intel Xeon).", "PBEsol single point, with a search for lower electronic states, in our DFT code (138 atoms): 423 s on 16 vCPUs (Intel Xeon).", "RPBE single point, with a search for lower electronic states, in our DFT code (138 atoms): 552 s on 16 vCPUs (AMD EPYC).", "r²SCAN relaxation in our DFT code, 7 runs (138 atoms): 218 to 840 s each on 16 vCPUs (AMD EPYC, Intel Xeon).", "r²SCAN relaxation in our DFT code, 2 runs (138 to 139 atoms): 13 to 16 s each on one H100.", "r²SCAN single point, with a search for lower electronic states, in our DFT code, 2 runs (138 atoms): 66 to 68 s each on one H100.", "RPBE single point, with a search for lower electronic states, in our DFT code, 2 runs (138 atoms): 44 to 65 s each on one H100."]}